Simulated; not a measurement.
{"material": "amorphous Hf₆₄Al₃₆ oxynitride with 47% N", "nominal_atomic_percent": {"Al": 14.55, "Hf": 25.87, "N": 28.0, "O": 31.57}, "how_its_cells_were_made": "The learned potential PET-MAD-S 1.6 cooled 6 melts of about 101 atoms (starting temperature 4200 to 4500 K) at 93 to 99 K/ps, with its pressure corrected to DFT's, to 45% of their starting temperature, and then to 300 K in a few ps. VASP, in r²SCAN+rVV10 without spin, then relaxed each glass's atoms and volume at 0 K. Springs kept the hot anions from pairing. So fast a quench leaves more disorder than a real glass has, and the composition may really crystallise or unmix.", "cell": "Number 6 of 6. One cell's values scatter about the glass's.", "atoms_in_the_cell": {"Al": 15, "Hf": 27, "N": 29, "O": 33}, "structure": {"method": "A learned potential's quench, last relaxed in r²SCAN+rVV10 by our DFT code.", "cubic_cell_side_angstrom": 10.836, "positions_angstrom": {"Al": [[8.63, 10.57, 7.41], [3.67, 10.07, 7.67], [4.38, 5.92, 4.42], [2.06, 1.14, 5.93], [0.52, 6.18, 8.87], [7.14, 3.46, 0.06], [4.94, 8.29, 3.21], [6.54, 4.43, 6.01], [5.95, 0.92, 9.02], [9.68, 8.42, 9.81], [4.39, 0.27, 4.76], [1.84, 9.22, 10.43], [0.78, 9.79, 7.42], [10.68, 1.8, 7.69], [0.32, 8.88, 1.86]], "Hf": [[7.33, 6.07, 8.67], [1.08, 3.77, 3.28], [9.76, 0.31, 10.15], [5.72, 2.77, 2.77], [2.3, 8.95, 4.6], [9.39, 7.97, 6.56], [6.53, 9.07, 9.3], [1.69, 6.42, 0.8], [0.15, 3.13, 10.81], [7.85, 8.82, 1.71], [3.88, 6.72, 8.89], [9.54, 4.73, 6.06], [10.33, 0.08, 4.47], [9.28, 5.66, 0.47], [9.3, 2.38, 2.49], [10.35, 6.36, 3.37], [4.86, 3.42, 8.44], [7.2, 10.51, 4.34], [7.27, 6.26, 3.91], [2.2, 0.99, 2.49], [2.6, 1.1, 9.62], [5.69, 8.07, 6.24], [1.4, 6.37, 5.99], [5.79, 6.23, 0.91], [4.99, 10.63, 1.3], [3.68, 3.31, 5.5], [3.56, 3.74, 0.85]], "N": [[0.32, 4.96, 4.72], [0.38, 0.55, 6.39], [3.93, 7.76, 4.73], [8.98, 6.84, 4.84], [4.24, 1.8, 1.74], [5.25, 5.38, 8.39], [2.98, 1.7, 4.33], [8.77, 9.95, 5.66], [9.95, 9.41, 8.24], [5.48, 10.5, 10.26], [4.6, 8.49, 7.94], [3.08, 10.43, 5.95], [7.82, 6.67, 1.88], [6.34, 2.6, 9.5], [10.63, 7.1, 1.44], [8.27, 9.37, 10.59], [10.27, 4.3, 2.19], [2.13, 10.08, 8.73], [0.36, 1.83, 3.51], [9.94, 1.4, 0.91], [5.49, 4.2, 1.16], [0.91, 8.48, 6.11], [0.72, 5.06, 10.37], [0.62, 1.65, 9.41], [9.39, 6.67, 9.54], [10.51, 6.19, 7.16], [5.38, 3.13, 6.5], [7.43, 7.84, 7.53], [5.91, 6.1, 5.49]], "O": [[1.74, 2.59, 1.29], [2.27, 6.05, 7.84], [5.18, 6.48, 2.88], [2.53, 2.51, 6.96], [8.66, 1.11, 3.95], [2.4, 4.96, 2.13], [5.45, 8.53, 1.49], [1.56, 7.53, 9.76], [7.28, 5.25, 10.59], [9.05, 3.67, 10.61], [0.08, 9.53, 0.05], [3.3, 3.08, 9.8], [4.0, 10.03, 3.24], [5.68, 10.05, 5.6], [6.7, 8.45, 3.87], [4.79, 4.11, 3.9], [9.54, 9.37, 2.72], [2.64, 10.81, 0.5], [9.14, 1.15, 8.33], [2.97, 5.17, 5.24], [7.81, 4.77, 7.24], [1.13, 10.08, 3.18], [6.97, 10.67, 8.03], [1.18, 7.32, 3.85], [6.85, 10.57, 2.24], [3.72, 6.06, 0.06], [5.82, 1.24, 4.18], [5.99, 7.29, 9.99], [7.76, 4.31, 4.6], [2.06, 8.43, 1.25], [4.28, 0.88, 8.29], [7.44, 2.65, 1.7], [10.33, 3.28, 6.95]]}}, "density": {"method": "The volume that VASP's r²SCAN+rVV10 gave after the learned potential's quench.", "known_error": "It was 4% from the measured density (root mean square) in 45 oxide glasses and dense films.", "g_per_cm3": 8.04}, "thermal_conductivity": {"method": "Calculated by the harmonic theory of Allen and Feldman, in r²SCAN+rVV10 without spin, by our plane-wave PAW DFT code. That relaxed the cell's atoms again at its volume, to 0.003 eV/Å, and found its force constants by perturbation theory, at 500 eV and Γ. They were interpolated to 4×4×4 wavevectors, with the long-ranged forces of the Born charges. A mode's diffusivity sums its couplings to the others by the heat flux, and we gave that sum's delta function a Gaussian's standard deviation of 1.2 meV, which is four spacings of the lower half of the modes. The modes have Bose–Einstein statistics, and the structure is frozen at every temperature. Anharmonicity, the long free paths of sound waves, any electrons' heat and a film's interfaces are left out.", "known_error": "It usually reads low, and it failed its check on films. For about 55 bulk oxide glasses at room temperature, it gave a median 0.8 of the measured value, and 0.65 to 1.1 for eight in ten. About a quarter of those were measured as diffusivities, which we multiplied by our own heat capacities. For 19 oxide and nitride films the median was 0.8 too, but that range was 0.5 to 1.6, and it predicted the changes between one laboratory's films no better than assuming none. In–Zn and In–Ga–Zn oxides read 0.45 to 0.75, and no oxide of Hf or Zr could be checked. Other temperatures are nearly unchecked, and the cold values can be much lower still, as Si₃N₄'s was at 100 K.", "at_300_k_w_per_m_k": 0.753, "along_x_y_and_z_at_300_k_w_per_m_k": [0.788, 0.742, 0.728], "by_temperature_w_per_m_k": {"100 K": 0.343, "150 K": 0.481, "200 K": 0.596, "250 K": 0.686, "300 K": 0.753, "400 K": 0.84, "500 K": 0.891, "600 K": 0.922}}, "dielectric_response": {"method": "Perturbation theory in r²SCAN+rVV10 by our DFT code, on a shifted 2×2×2 mesh, with the ions' part from the harmonic modes at Γ. One soft mode can dominate that part in a cell.", "known_error": "These weren't themselves checked against measurements. In 356 oxide cells both constants were a median 2% above those of a method in VASP, whose static constant erred by about 25% against measured oxides. That one was 1.6 to 1.8 times too high for five of nine films with much La or Zr, and only 0.4 to 0.6 of the four highest measured constants, those of Nb₂O₅, SrTa₂O₆, LaLuO₃ and a bismuth borate.", "electronic_dielectric_constant": 5.16, "static_dielectric_constant": 21.4, "mean_born_charges_e": {"Al": 2.91, "Hf": 4.71, "N": -3.07, "O": -2.48}}, "run_times": ["r²SCAN+rVV10 relaxation, perturbation theory with a field and Allen–Feldman sums in our DFT code (104 atoms): 790 s on 16 vCPUs (AMD EPYC)."]}